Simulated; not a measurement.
{"formula": "Ba2PbUO6", "space_group": "Fm-3m", "property": "spin–orbit splittings at the band edges", "method": {"name": "r²SCAN with spin–orbit coupling", "program": "dft", "known_error": "In our tests on 11 semiconductors with no atom heavier than tellurium, r²SCAN's split-off energies were typically 5% under the measured ones (in Carrier and Wei, arXiv:cond-mat/0403409), while its gaps are usually too narrow, and its spin splittings have had only one test against measurement (Sakano et al., arXiv:1205.3005)."}, "notes": ["The bands, and so the gap, were made self-consistent with spin–orbit coupling, with no atom moved.", "The crystal has an inversion, which with time reversal keeps every level twofold, so no band's spins are split.", "The remaining notes are on the crystal's structure and ground state.", "Where empty 5f levels set the gap, that in r²SCAN can be far narrower than a hybrid functional's, and we haven't tested it against measurement.", "With spin–orbit coupling a gap in r²SCAN is usually too narrow, so it needn't be nearer the real one than the gap without."], "values": {"r²SCAN_gap_without_the_coupling_eV": 1.21, "r²SCAN_gap_with_the_coupling_eV": 1.1, "valence_top_at": "L", "conduction_bottom_at": "X", "valence_spin_splitting_meV": 0, "valence_spin_splitting_coefficient_α_eV_Å": 0, "conduction_spin_splitting_meV": 0, "conduction_spin_splitting_coefficient_α_eV_Å": 0}, "structure": {"cell": {"a": 8.961}, "sites": [["Ba", "8c", 0.25, 0.25, 0.25], ["Pb", "4a", 0, 0, 0], ["U", "4b", 0.5, 0.5, 0.5], ["O", "24e", 0.2686, 0, 0]], "relaxed_in": "r²SCAN", "starting_structure": "a calculated one from the Materials Project"}, "ground_state": {"method": "r²SCAN", "program": "dft", "energy_above_hull_meV_per_atom": 115, "magnetic_order": "none"}, "notes_on_the_results": {"notes": ["Without the coupling, neither edge is a threefold level that lies clear of the other bands, so no split-off energy is given."]}, "run_times": {"this_property": ["r²SCAN+SOC single point with band energies (10 atoms, 4×4×4 k-mesh, with a search for the band edges over many further k-points): 27 s on 16 vCPUs (AMD EPYC)."]}}